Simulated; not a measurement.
{"material": "amorphous As₂₄Sb₂₁Ge₉Se₄₆", "nominal_atomic_percent": {"As": 24.0, "Ge": 9.0, "Sb": 21.0, "Se": 46.0}, "how_its_cells_were_made": "A learned potential (a NEP) cooled 6 melts of about 100 atoms (starting temperature 1200 K) at 0.7 K/ps, under 0.3 GPa, and another, PET-MAD, annealed them. VASP, in r²SCAN+rVV10 without spin, then relaxed each glass's atoms and volume at 0 K. The melts were cooled under a load, which was chosen to bring six trial glasses near their measured densities. So fast a quench leaves more disorder than a real glass has, and the composition may really crystallise or unmix.", "cell": "Number 6 of 6. One cell's values scatter about the glass's.", "atoms_in_the_cell": {"As": 25, "Ge": 9, "Sb": 21, "Se": 47}, "structure": {"method": "A learned potential's quench, last relaxed in r²SCAN+rVV10 by our DFT code.", "cubic_cell_side_angstrom": 14.435, "positions_angstrom": {"As": [[7.11, 13.15, 9.24], [3.97, 7.63, 14.33], [2.84, 8.03, 2.84], [6.07, 13.01, 12.83], [5.34, 7.4, 5.01], [13.76, 0.78, 5.78], [6.56, 3.91, 9.52], [13.2, 1.91, 11.45], [5.95, 10.84, 11.68], [7.4, 0.01, 11.3], [1.01, 9.04, 8.55], [2.7, 9.66, 13.79], [0.02, 11.17, 1.82], [1.12, 7.98, 4.59], [12.55, 9.1, 6.25], [2.8, 6.22, 12.73], [9.32, 12.14, 11.9], [4.07, 10.13, 3.29], [11.38, 0.37, 12.11], [7.94, 10.98, 10.23], [2.85, 3.42, 0.39], [13.39, 1.02, 9.17], [13.44, 6.13, 11.13], [3.73, 13.76, 12.56], [4.19, 4.21, 12.9]], "Ge": [[9.0, 7.85, 5.57], [12.85, 11.11, 4.83], [10.14, 3.07, 0.52], [10.2, 12.76, 4.51], [14.24, 6.4, 3.13], [9.15, 1.77, 8.27], [3.89, 7.74, 7.09], [12.71, 9.76, 11.96], [1.27, 9.08, 1.28]], "Sb": [[7.1, 6.14, 7.99], [5.0, 1.33, 11.23], [10.56, 6.46, 2.07], [14.37, 6.74, 7.45], [5.47, 2.51, 2.68], [10.2, 13.98, 1.01], [9.35, 10.25, 13.88], [6.38, 8.32, 13.45], [8.53, 5.5, 12.17], [2.83, 12.86, 10.19], [10.76, 9.0, 10.21], [11.43, 12.9, 10.27], [6.81, 14.06, 5.21], [1.36, 1.89, 8.21], [3.92, 4.41, 9.05], [3.72, 7.05, 10.34], [12.22, 3.28, 8.27], [13.36, 13.42, 13.52], [12.76, 2.84, 3.21], [4.02, 11.4, 0.91], [3.46, 14.08, 4.18]], "Se": [[0.54, 4.15, 2.88], [13.45, 10.39, 8.1], [0.67, 11.44, 4.14], [6.9, 8.82, 6.18], [12.08, 6.37, 4.2], [5.81, 13.9, 2.82], [9.84, 0.42, 3.48], [4.07, 1.35, 0.83], [10.06, 7.68, 12.34], [4.39, 10.84, 9.84], [11.9, 12.83, 6.2], [13.92, 11.78, 11.45], [0.6, 0.73, 12.55], [10.24, 9.61, 6.64], [8.48, 12.08, 1.16], [3.94, 2.1, 4.79], [6.84, 2.17, 7.83], [10.63, 2.21, 6.47], [14.08, 7.32, 0.94], [4.72, 12.79, 6.09], [10.73, 4.51, 13.2], [8.52, 1.38, 0.17], [8.14, 11.85, 5.2], [12.36, 2.18, 0.72], [8.75, 7.91, 3.21], [9.34, 5.75, 6.62], [2.51, 9.8, 6.85], [0.74, 5.37, 9.55], [5.64, 5.21, 6.06], [10.03, 2.95, 10.05], [11.98, 10.23, 14.2], [9.32, 13.77, 8.38], [0.06, 8.17, 11.89], [9.44, 4.14, 2.51], [14.15, 0.63, 3.43], [14.43, 3.17, 6.3], [2.16, 6.22, 5.97], [6.25, 7.47, 10.93], [2.7, 3.31, 11.2], [1.42, 12.7, 0.72], [4.17, 4.74, 1.88], [11.99, 6.86, 9.32], [5.97, 9.7, 1.87], [11.29, 11.24, 3.03], [7.45, 6.07, 14.42], [1.39, 14.22, 6.62], [4.12, 0.34, 8.97]]}}, "density": {"method": "The volume that VASP's r²SCAN+rVV10 gave after the learned potential's quench.", "known_error": "It was about 4% under the measured density in 32 chalcogenide glasses and films.", "g_per_cm3": 4.86}, "thermal_conductivity": {"method": "Calculated by the harmonic theory of Allen and Feldman, in r²SCAN+rVV10 without spin, by our plane-wave PAW DFT code. That relaxed the cell's atoms again at its volume, to 0.003 eV/Å, and found its force constants by perturbation theory, at 300 eV and Γ. They were interpolated to 4×4×4 wavevectors, with the long-ranged forces of the Born charges. A mode's diffusivity sums its couplings to the others by the heat flux, and we gave that sum's delta function a Gaussian's standard deviation of 0.37 meV, which is four spacings of the lower half of the modes. The modes have Bose–Einstein statistics, and the structure is frozen at every temperature. Anharmonicity, the long free paths of sound waves, any electrons' heat and a film's interfaces are left out.", "known_error": "It usually reads low, and it failed its check on changes. For about 35 chalcogenide glasses and films at room temperature, it gave a median of about 0.75 of the measured value, and 0.6 to 1.15 for eight in ten. Most bulk selenides read about 0.7, as did Ge₂Sb₂Te₅, the best-measured film, while one laboratory's films and two Te-rich glasses mostly read high. It followed the changes among bulk Ge–Ga–Se glasses, but among like tellurides it did worse than assuming none. Other temperatures are unchecked, and many such glasses soften or crystallise below 600 K.", "at_300_k_w_per_m_k": 0.139, "along_x_y_and_z_at_300_k_w_per_m_k": [0.157, 0.135, 0.127], "by_temperature_w_per_m_k": {"100 K": 0.128, "150 K": 0.134, "200 K": 0.137, "250 K": 0.139, "300 K": 0.139, "400 K": 0.14, "500 K": 0.141, "600 K": 0.141}}, "dielectric_response": {"method": "Perturbation theory in r²SCAN+rVV10 by our DFT code, on one shifted k-point, with the ions' part from the harmonic modes at Γ. One soft mode can dominate that part in a cell.", "known_error": "These weren't checked against measurements, and defect levels in a quenched cell's gap can inflate them. In 99 chalcogenide cells the electronic constant was a median 6% above that of a method in VASP, and the static one 9%.", "electronic_dielectric_constant": 10.4, "static_dielectric_constant": 19.0, "mean_born_charges_e": {"As": 0.33, "Ge": 2.33, "Sb": 2.47, "Se": -1.73}}, "run_times": ["r²SCAN+rVV10 relaxation, perturbation theory with a field and Allen–Feldman sums in our DFT code (102 atoms): 1,176 s on 16 vCPUs (AMD EPYC)."]}